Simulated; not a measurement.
{"material": "amorphous Sb₃₁Te₄₅Se₂₄", "family": "selector and phase-change alloys", "design": {"base": "Te", "second": "Se", "second_percent": 24, "third": "Sb", "third_percent": 31, "fourth": null, "fourth_percent": 0}, "nominal_atomic_percent": {"Sb": 31.0, "Se": 24.0, "Te": 45.0}, "method": "One cell of this glass, which learned potentials quenched from the melt and DFT then relaxed. One cell's values scatter about the glass's. The melts were cooled under a load, which was chosen to bring six trial glasses near their measured densities. So fast a quench leaves more disorder than a real glass has, and the composition may really crystallise or unmix. The cells were relaxed in r²SCAN+rVV10 at one k-point, without spin, first by VASP and then more tightly by our DFT code, which moved this cell's atoms by up to 0.41 Å. The density, the neighbours, the spectrum and HSE06's levels are our DFT code's, of the cells as it left them. The moduli, the formation energy and any dielectric constant are VASP's, of the cells as VASP had left them. A cell counts as relaxed if no force is over 0.15 eV/Å. A learned potential proposes how the ions follow a strain or a field, and directions in which it slides are pinned. That can leave one cell's modulus a fifth too high. The moduli are Voigt's averages, an upper bound. Neighbours are counted within 0.4 Å of the sum of their covalent radii but not across four-membered rings, and their means are over the atoms. The mean bond length averages each kind of bond's median. The formation energy is from the elements' crystals and molecules, whose runs had their own cutoff and k-meshes, with no correction. The electrons' responses are plain r²SCAN's. The spectrum is our DFT code's, of independent electrons on a 2×2×2 mesh, with the empty bands raised by HSE06's shift. Tauc's line is fitted where α is 100,000 to 400,000 per cm. The index is at 1550 nm, from that spectrum alone. The index leaves out the defects' absorption, below the Tauc gap or under 0.25 eV in r²SCAN. From that cut up to the foot of the range of Tauc's fit, or to 0.2 eV above the cut if that is higher, ε₂ is capped by a curve of Tauc's form, (1 − cut/E)², which is scaled to meet the spectrum there, so that ε₂ falls to zero with no step. That shape is a choice. The cut, and the share of ε₂ that the cap keeps, are the whole glass's. A nearly gapless cell's index can be a fifth from the others'. In plain r²SCAN this cell's gap is 0.70 eV at Γ, but 0.47 eV on the spectrum's mesh, so a gap at Γ overstates its band gap.", "check_against_measurements": {"summary": "Against measurements on chalcogenide films and glasses, this method's mean error, and its root-mean-square error in a change, were: density 3% low and 4% (32 cases, and 1 with no value); Young's modulus 14% low and 20% (32 cases); index 7% high and 11% (18 cases); dielectric constant κ 4% high and 24% (8 cases, and 2 with no value); Tauc gap 22% low and 29% (27 cases). Over amorphous materials of all sorts, they were 1% high and 2% for 50 bond lengths, and 1% high and 13% for 53 coordination numbers. Between like materials the Tauc gap did no better than predicting no change. There were too few cases to judge dielectric constant κ. No formation energy or thermal conductivity was compared. The check didn't have the cap on the spectrum, or our DFT code's relaxation, spectra and levels, so the errors with those are untested.", "properties": {"density": {"bar": "met", "least_change_taken_as_resolved": "10%"}, "Young's modulus": {"bar": "missed, with an error in a change of 20%, against a bar of 13% and 44% for predicting no change", "least_change_taken_as_resolved": "22%"}, "refractive index": {"bar": "missed, with an error in a change of 11%, against a bar of 3.5% and 22% for predicting no change", "least_change_taken_as_resolved": "13%"}, "mean bond length": {"bar": "missed, with an error in a change of 2.7% among films, against a bar of 2% and 22% for predicting no change", "least_change_taken_as_resolved": "4%"}, "mean coordination number": {"bar": "missed, with an error in a change of 13% (15% among films), against a bar of 10% and 69% for predicting no change", "least_change_taken_as_resolved": "17%"}}, "failed": {"Tauc gap, between like materials": "an error in a change of 29%, against a bar of 9% and 24% for predicting no change"}}, "atoms_in_the_cell": {"Sb": 30, "Se": 23, "Te": 44}, "density_g_per_cm3": 5.592, "youngs_modulus_gpa": null, "mean_coordination": 2.454, "mean_bond_length_angstrom": 2.768, "formation_energy_ev_per_atom": -0.044, "refractive_index": 4.11, "tauc_gap_ev": 0.882, "bulk_modulus_gpa": null, "shear_modulus_gpa": null, "hse06_gap_between_levels_at_gamma_ev": 0.944, "failures": ["It gave no response to a field. As VASP had left it, its ε∞ was very uneven or far too large, as a level in the gap can make it, and is left out."], "structure_from_the_learned_potential": {"cubic_cell_side_angstrom": 14.619, "positions_angstrom": {"Sb": [[0.046, 13.623, 12.651], [6.453, 11.586, 7.859], [1.223, 6.319, 12.381], [11.498, 14.46, 10.568], [7.362, 2.949, 3.435], [11.056, 9.027, 8.654], [12.081, 12.154, 6.417], [2.97, 3.981, 8.932], [10.119, 0.531, 4.929], [14.243, 13.621, 3.218], [13.268, 2.691, 8.214], [10.586, 8.578, 4.903], [12.292, 8.921, 14.054], [6.75, 8.734, 11.335], [4.106, 5.034, 2.305], [5.9, 14.388, 10.616], [0.133, 2.841, 13.365], [7.072, 5.103, 14.086], [10.678, 3.09, 0.945], [0.278, 12.241, 8.827], [6.373, 1.147, 6.851], [1.033, 7.412, 8.498], [6.649, 3.523, 10.427], [4.167, 7.42, 6.513], [4.287, 11.734, 0.27], [4.12, 9.489, 3.179], [7.019, 14.483, 0.569], [11.678, 12.672, 0.372], [1.028, 6.704, 1.7], [10.86, 4.591, 5.334]], "Se": [[9.777, 0.949, 1.935], [14.162, 14.553, 10.014], [2.424, 9.248, 7.245], [5.614, 5.472, 11.949], [0.054, 13.185, 6.465], [1.775, 5.362, 7.013], [9.1, 6.59, 5.83], [12.02, 11.323, 12.834], [4.693, 14.116, 14.033], [11.553, 13.036, 3.8], [12.652, 8.534, 6.593], [12.423, 11.432, 9.209], [2.971, 7.265, 4.151], [7.79, 0.913, 9.229], [4.657, 2.035, 11.157], [14.201, 1.218, 1.457], [8.113, 0.65, 12.869], [8.52, 2.757, 5.988], [11.171, 14.427, 7.298], [1.746, 0.885, 12.959], [9.174, 4.709, 2.309], [6.444, 10.492, 13.916], [14.299, 12.658, 0.74]], "Te": [[6.004, 9.26, 5.296], [11.902, 6.298, 3.222], [9.326, 6.382, 11.634], [9.52, 8.125, 14.383], [12.093, 0.608, 13.251], [2.566, 2.565, 4.825], [8.931, 3.119, 12.924], [9.417, 10.523, 6.736], [4.9, 10.301, 9.922], [13.441, 3.311, 2.69], [5.647, 3.033, 0.749], [9.317, 6.347, 8.708], [4.984, 7.215, 0.729], [8.5, 12.531, 9.698], [12.869, 1.93, 5.061], [11.894, 10.075, 2.11], [12.587, 5.317, 7.46], [2.67, 13.241, 2.742], [1.042, 9.914, 11.638], [2.594, 4.226, 13.624], [1.167, 9.519, 1.251], [10.923, 2.522, 9.792], [12.015, 5.38, 11.275], [12.927, 7.997, 11.036], [9.164, 10.182, 11.061], [3.203, 6.79, 10.214], [0.057, 3.939, 10.567], [14.428, 6.817, 4.224], [1.98, 1.65, 7.32], [7.63, 13.582, 5.464], [4.455, 13.643, 8.173], [8.247, 12.314, 13.783], [6.138, 5.383, 4.182], [2.532, 11.334, 4.754], [5.83, 12.223, 2.71], [13.541, 5.973, 0.017], [4.842, 1.115, 4.218], [5.593, 4.218, 7.835], [8.499, 11.233, 2.785], [6.928, 7.896, 8.655], [2.861, 8.471, 13.533], [8.32, 8.548, 2.38], [2.536, 12.206, 11.931], [14.365, 10.487, 3.639]]}}, "structure_relaxed_by_dft": {"cubic_cell_side_angstrom": 14.875, "positions_angstrom": {"Sb": [[14.848, 13.734, 13.015], [5.806, 11.384, 8.086], [1.413, 6.467, 12.533], [11.59, 14.662, 10.824], [7.528, 3.052, 3.357], [11.345, 9.242, 8.762], [12.338, 12.505, 6.417], [3.111, 3.941, 9.063], [10.228, 0.801, 5.244], [14.327, 14.802, 3.863], [13.412, 2.65, 8.504], [10.947, 8.611, 4.945], [12.683, 9.364, 14.506], [7.201, 9.02, 11.336], [3.984, 5.397, 2.665], [5.886, 14.516, 10.681], [0.108, 2.903, 13.246], [7.184, 4.94, 14.372], [10.773, 2.97, 0.885], [0.101, 12.513, 9.084], [6.59, 1.276, 6.999], [1.481, 7.58, 8.666], [6.839, 3.319, 10.623], [4.663, 7.251, 6.35], [3.971, 12.181, 0.313], [4.265, 9.766, 3.238], [6.971, 0.064, 0.669], [12.11, 13.156, 0.509], [1.016, 6.823, 1.66], [11.008, 4.651, 5.404]], "Se": [[9.633, 0.955, 1.917], [14.127, 14.824, 10.119], [3.131, 9.179, 7.395], [5.847, 5.31, 12.182], [0.117, 13.286, 6.648], [1.969, 5.436, 7.224], [9.357, 6.68, 5.881], [11.914, 11.632, 13.314], [4.682, 14.425, 14.252], [12.006, 13.637, 3.926], [12.881, 8.641, 6.728], [12.511, 11.667, 9.283], [3.023, 7.34, 4.264], [7.94, 0.704, 9.524], [4.764, 1.91, 11.313], [14.136, 1.068, 1.505], [8.118, 0.505, 13.231], [8.712, 2.819, 6.358], [11.339, 14.687, 7.461], [1.616, 0.858, 13.114], [9.384, 4.769, 2.139], [5.976, 10.59, 14.241], [14.721, 13.077, 0.733]], "Te": [[6.332, 9.239, 5.097], [12.131, 6.409, 3.306], [9.362, 6.166, 11.717], [9.942, 8.359, 14.492], [12.277, 0.618, 13.466], [2.715, 2.705, 4.81], [9.026, 2.911, 13.158], [9.594, 10.779, 6.53], [5.121, 10.769, 10.71], [13.682, 3.499, 2.443], [5.797, 2.865, 0.924], [9.441, 6.392, 8.837], [4.982, 7.109, 0.648], [8.521, 12.423, 8.681], [13.796, 2.472, 5.083], [12.163, 10.423, 2.254], [12.623, 5.262, 7.623], [2.76, 13.42, 3.351], [0.936, 10.044, 12.014], [2.57, 4.259, 13.769], [1.164, 9.687, 1.464], [11.115, 2.489, 10.08], [12.089, 5.675, 11.518], [12.98, 8.276, 11.146], [9.208, 11.055, 11.009], [3.449, 6.855, 10.486], [0.129, 4.026, 10.519], [14.711, 6.598, 4.233], [2.233, 1.751, 7.337], [7.919, 14.053, 5.376], [4.453, 13.892, 8.223], [8.032, 11.991, 14.599], [6.453, 5.622, 4.022], [2.56, 11.204, 5.073], [5.432, 12.571, 2.926], [13.814, 6.187, 14.837], [5.112, 1.359, 4.357], [5.827, 4.242, 8.089], [8.527, 11.391, 2.408], [7.198, 8.102, 8.692], [2.908, 8.496, 13.904], [8.706, 8.612, 2.055], [2.473, 12.318, 12.349], [14.618, 10.561, 3.7]]}}, "structure_as_vasp_had_left_it": {"cubic_cell_side_angstrom": 14.871, "positions_angstrom": {"Sb": [[14.832, 13.762, 13.022], [5.958, 11.33, 8.143], [1.407, 6.461, 12.521], [11.587, 14.707, 10.834], [7.559, 3.06, 3.336], [11.35, 9.226, 8.819], [12.309, 12.503, 6.458], [3.075, 3.86, 9.031], [10.33, 0.85, 5.173], [14.36, 14.844, 3.877], [13.389, 2.668, 8.463], [10.881, 8.689, 4.998], [12.675, 9.397, 14.436], [6.98, 8.829, 11.403], [3.99, 5.376, 2.633], [5.957, 14.466, 10.665], [0.108, 2.918, 13.263], [7.175, 4.943, 14.325], [10.784, 3.046, 0.856], [0.091, 12.532, 9.12], [6.669, 1.229, 6.926], [1.438, 7.512, 8.612], [6.842, 3.278, 10.577], [4.646, 7.21, 6.338], [3.968, 12.177, 0.343], [4.255, 9.754, 3.237], [6.973, 0.06, 0.678], [12.104, 13.179, 0.532], [1.002, 6.858, 1.641], [10.991, 4.707, 5.357]], "Se": [[9.67, 1.033, 1.926], [14.126, 14.866, 10.12], [3.098, 9.135, 7.377], [5.827, 5.272, 12.128], [0.09, 13.247, 6.662], [1.95, 5.361, 7.182], [9.332, 6.713, 5.904], [11.938, 11.705, 13.287], [4.679, 14.429, 14.276], [12.032, 13.67, 3.938], [12.854, 8.676, 6.739], [12.489, 11.685, 9.297], [3.013, 7.314, 4.24], [7.993, 0.694, 9.496], [4.795, 1.846, 11.3], [14.127, 1.11, 1.516], [8.156, 0.475, 13.24], [8.728, 2.862, 6.289], [11.315, 14.704, 7.46], [1.627, 0.879, 13.113], [9.359, 4.827, 2.111], [6.0, 10.609, 14.252], [14.722, 13.124, 0.754]], "Te": [[6.309, 9.238, 5.117], [12.088, 6.526, 3.287], [9.38, 6.18, 11.754], [9.914, 8.399, 14.453], [12.288, 0.681, 13.47], [2.735, 2.665, 4.769], [9.025, 2.909, 13.117], [9.552, 10.776, 6.712], [5.029, 10.703, 10.686], [13.641, 3.546, 2.438], [5.795, 2.872, 0.9], [9.446, 6.396, 8.871], [4.993, 7.111, 0.625], [8.623, 12.313, 9.047], [13.835, 2.532, 5.082], [12.138, 10.451, 2.217], [12.615, 5.295, 7.591], [2.747, 13.402, 3.347], [0.926, 10.051, 12.006], [2.585, 4.266, 13.778], [1.15, 9.72, 1.439], [11.087, 2.532, 10.041], [12.109, 5.617, 11.485], [13.055, 8.226, 11.163], [9.154, 10.726, 11.253], [3.417, 6.789, 10.437], [0.096, 4.049, 10.517], [14.676, 6.654, 4.213], [2.221, 1.669, 7.28], [8.025, 14.101, 5.171], [4.557, 13.821, 8.192], [8.041, 12.023, 14.635], [6.443, 5.626, 4.014], [2.535, 11.178, 5.074], [5.435, 12.557, 2.964], [13.789, 6.228, 14.807], [5.151, 1.334, 4.322], [5.783, 4.15, 8.032], [8.516, 11.405, 2.462], [7.14, 8.028, 8.711], [2.922, 8.501, 13.874], [8.682, 8.635, 2.049], [2.465, 12.331, 12.377], [14.592, 10.586, 3.679]]}}, "notes_on_the_results": {"why_null": "Values of youngs_modulus_gpa, bulk_modulus_gpa and shear_modulus_gpa that aren't known to be sound are left out."}, "run_times": ["melt and quench on a learned NEP in LAMMPS, and an anneal on PET-MAD-S 1.6, 6 runs (97 to 103 atoms): 653 to 1,347 s each on 4 vCPUs (AMD EPYC).", "r²SCAN+rVV10 relaxation in our DFT code, 6 runs (97 to 103 atoms): 92 to 201 s each on 8 vCPUs (AMD EPYC, Intel Xeon).", "r²SCAN optical spectrum and HSE06 levels in our DFT code, 6 runs (97 to 103 atoms): 123 to 176 s each on 16 vCPUs (AMD EPYC)."]}